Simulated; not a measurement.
{"formula": "Sr3Al2As4", "space_group": "C2/c", "property": "point defect", "of": {"defect": "interstitial As"}, "method": {"name": "HSE06 supercell at one k-point, with the atoms held where r²SCAN+rVV10 left them after a search in PBEsol, and corrected for its size", "program": "VASP 6.6.1, with our DFT code for the band gap and the permittivities, and pydefect 0.10.1 for the correction", "known_error": "This sort of defect wasn't checked systematically, but donors' levels deeper than 0.1 eV were 0.3 eV from measured ones on average, and anion vacancies' 0.5 eV; it binds localised holes less deeply than our study in r²SCAN, by up to 2 eV in the widest gaps."}, "notes": ["Each charge's spin was chosen at a k-point that splits degenerate levels, and in PBEsol unless another came close there, so a higher one may be the true one. Only its likeliest places were calculated, so a lower one may have been missed. Only the nearest neighbours are listed, so longer bonds may be left out.", "The remaining notes are on the crystal's structure and ground state.", "The gap in r²SCAN+rVV10 is typically 20 to 30% too narrow, by our tests."], "values": {"host_band_gap_eV": 1.78, "stable_charges": [1, 0, -1], "transition_levels": [{"charges": "+1/0", "above_valence_band_eV": 0.34, "below_conduction_band_eV": 1.44}, {"charges": "0/-1", "above_valence_band_eV": 0.68, "below_conduction_band_eV": 1.1}]}, "structure": {"cell": {"a": 13.5, "b": 10.442, "c": 6.806, "beta": 90.48}, "sites": [["Sr", "4e", 0, 0.0982, 0.25], ["Sr", "8f", 0.1221, 0.3704, 0.5381], ["Al", "8f", 0.205, 0.1234, 0.9189], ["As", "8f", 0.116, 0.3245, 0.0245], ["As", "8f", 0.159, 0.0822, 0.5741]], "relaxed_in": "r²SCAN+rVV10", "starting_structure": "a calculated one from the Materials Project"}, "ground_state": {"method": "r²SCAN+rVV10", "program": "our DFT code", "energy_above_hull_meV_per_atom": 0, "magnetic_order": "none"}, "notes_on_the_results": {"notes": ["Charges from +1 to −3 were calculated, in a supercell of 54 atoms whose images lie 10.4 Å apart. There, at one mean-value k-point, away from Γ, VASP relaxed a range of defect structures with PBEsol, and then, with r²SCAN+rVV10, the best at each charge that the defect held. A relaxation stops, often at its first step in the second functional, once it is predicted to gain under 4 meV more in the first or 8 meV in the second, and that gain is counted. One that runs out of steps may have up to 50 meV left. The size correction (after Kumagai and Oba) uses a static permittivity of 13.6 to 17.4 by axis.", "VASP then ran HSE06 on five of the defect's structures and on the perfect cell, with the atoms held. Those are the states that were stable in r²SCAN or might become so, and the hybrid hasn't tested any other charge. The valence-band top is the perfect cell's highest level, moved by r²SCAN's step from its k-point to the true top, and the gap of 1.8 eV is HSE06's by our DFT code.", "As the Fermi level rises through the gap, the defect's charge goes from +1 to 0, then −1. (+1/0) lies 0.34 eV above the valence-band top and 1.44 eV below the conduction-band bottom. (0/−1) lies 0.68 eV above the valence-band top and 1.10 eV below the conduction-band bottom.", "Counting from the valence-band top, the study from r²SCAN+rVV10's energies, in the same gap, has (+1/0) unsettled at 0.23 eV; (0/−1) at 0.74 eV. That study's energy at a charge of 0 isn't plain r²SCAN's, whose self-interaction tends to spread a carrier. The trapped hole's energy is taken from its orbital, as calculated in the same structure without that carrier.", "At a charge of −1, it has 2 As at 2.68 to 2.75 Å and 5 Sr at 2.86 to 3.24 Å. At a charge of 0, with one unpaired electron and 73% of the atoms' spin on three As, it has 2 As at 2.60 to 2.66 Å and 4 Sr at 2.96 to 3.17 Å. At a charge of +1, it has 2 As at 2.52 to 2.56 Å and 1 Sr at 2.96 Å, and one Sr atom has moved 0.7 Å away from it.", "With self-interaction taken out, the study in r²SCAN traps a hole 0.74 eV from the valence-band top, at a charge of 0. Methods can differ by half an eV or more on such a carrier, even on one structure.", "Its structures include those of a second search, for the crystal's doping limits, which chooses its own starting structures and charges. The best structure at a charge of −1 came from the search for a trapped hole, one of whose distortions stays when the hole is taken out. That search was then made again. Each of those new best structures, as PBEsol had it, was also relaxed at the charges beside its own, which gave no clearly lower state in which the defect holds its charge. Such a structure was kept in place of the first search's only if r²SCAN+rVV10 put it over 0.05 eV lower, both with and without the size correction and the band edges' moves. Where the hybrid ran a charge at which such a structure had replaced one of nearly the same energy, it ran both, and took the lower by its own energies."]}, "run_times": {"this_property": ["Our DFT code, r²SCAN single point (18 atoms, 24 k-points): 7 s on 4 vCPUs (AMD EPYC).", "Our DFT code, r²SCAN single point (18 atoms, 90 k-points): 14 s on 16 vCPUs (AMD EPYC).", "Our DFT code, r²SCAN single point with band energies (18 atoms, 24 k-points, bands at 64 k-points): 16 s on 16 vCPUs (AMD EPYC).", "Our DFT code, r²SCAN single point with band energies, 2 runs (18 atoms): 12 s (24 k-points, bands at 5 k-points) and 27 s (50 k-points, bands at 4 k-points) on 4 vCPUs (AMD EPYC).", "Our DFT code, HSE06 single point with band energies (18 atoms, 36 k-points, bands at 1 k-point): 2.2 min on 32 vCPUs (AMD EPYC).", "Our DFT code, r²SCAN DFPT Γ-point phonons, permittivity and Born charges with their ground state (18 atoms, 30 k-points, further k-points of its own for the field's response): 7.4 min on 16 vCPUs (Intel Xeon).", "pydefect, finite-size charge corrections, 47 runs: 1 to 6 s each on 4 vCPUs, summing to 2.0 min.", "A calculation may also rest on runs that weren't added for it.", "Its runs, timed or not, include those on the perfect crystal, and the semilocal search for the defect's structures."]}}